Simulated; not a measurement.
{"formula": "LaPd2PtGe", "space_group": "I4mm", "property": "electric field gradients and quadrupole couplings", "method": {"name": "r²SCAN", "program": "our DFT code", "known_error": "These runs use's own PAW data, which differ from the ground state's."}, "notes": ["The gradients are for atoms at rest. Vzz is the tensor's principal value of largest size. A coupling is the size of eQVzz/h, for the isotope's tabulated quadrupole moment Q (Stone, IAEA, INDC(NDS)-0833, 2021).", "Spin–orbit coupling is left out, which can move the gradients at and beside Pt. In our tests it moved some heavy elements' by next to nothing, and Bi's in Bi₂Se₃ by over half.", "We haven't compared a gradient at Pt with measurement, so the known error doesn't cover it."], "caution": "Some of these results are doubtful; see the notes after them.", "values": {"sites": {"La": {"Vzz_1e21_V_per_m2": 3.78, "asymmetry": 0.0, "isotope": "139La", "quadrupole_coupling_size_MHz": 18.8, "highest_NQR_line_MHz": 4.04}, "Pd": {"Vzz_1e21_V_per_m2": -3.46, "asymmetry": 0.25, "isotope": "105Pd", "quadrupole_coupling_size_MHz": 55.1, "highest_NQR_line_MHz": 16.3}, "Pt": {"Vzz_1e21_V_per_m2": -25.5, "asymmetry": 0.0, "Vzz_axis": "along c (towards a neighbouring Ge)"}, "Ge": {"Vzz_1e21_V_per_m2": -5.97, "asymmetry": 0.0, "isotope": "73Ge", "quadrupole_coupling_size_MHz": 28.3, "highest_NQR_line_MHz": 4.72}}}, "structure": {"cell": {"a": 4.142, "c": 11.253}, "sites": [["La", "2a", 0, 0, 0], ["Pd", "4b", 0, 0.5, 0.2446], ["Pt", "2a", 0, 0, 0.5795], ["Ge", "2a", 0, 0, 0.364]], "relaxed_in": "r²SCAN", "starting_structure": "a guess, made by putting other elements into another crystal's structure, and relaxing or resizing it with learned potentials"}, "ground_state": {"method": "r²SCAN", "program": "our DFT code", "energy_above_hull_meV_per_atom": 0, "magnetic_order": "none"}, "notes_on_the_results": {"notes": ["By Löwdin's projections in our DFT code, Pt's d orbitals hold 9.00 electrons, and dxy + dx²−y² − (dxz + dyz)/2 − dz² is +0.09, with z along the axis of Vzz. These counts move charge from anions to cations, so they compare only between sites with like neighbours, and to about 0.03 electron. A positive imbalance makes Vzz more positive, but uneven p orbitals, which aren't counted, often outweigh it.", "The gradient at Pd and Pt is what is left of large parts that cancel. In our repeats of gradients over 0.3 × 10²¹ V/m² that passed our other checks, our DFT code's and VASP's sizes differed by over a quarter at 3 of 36 sites of Pd.", "At La, Pd and Ge, a coarser mesh of k-points may change the gradient by up to a quarter, or by 0.04 × 10²¹ V/m² where it is small."]}, "run_times": {"this_property": ["Our DFT code, r²SCAN single point with electric field gradients (5 atoms, 4,000 k-points): 74 s on 4 vCPUs (Intel Xeon).", "Our DFT code, r²SCAN single point with electric field gradients on a coarser k-mesh as a check (5 atoms, 1,944 k-points): 42 s on 4 vCPUs (Intel Xeon).", "Our DFT code, r²SCAN single point (5 atoms, 864 k-points): 15 s on 4 vCPUs (AMD EPYC).", "Together these used 8.7 vCPU-minutes."]}}